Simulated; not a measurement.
{"material": "amorphous Zr₄₇Ti₃₁Hf₁₁Mg₁₁ oxide", "nominal_atomic_percent": {"Hf": 3.81, "Mg": 3.81, "O": 65.4, "Ti": 10.73, "Zr": 16.26}, "how_its_cells_were_made": "The learned potential PET-MAD-S 1.6 cooled 6 melts of about 102 atoms (starting temperature 3500 to 3900 K) at 77 to 240 K/ps, with its pressure corrected to DFT's, to 45% of their starting temperature, and then to 300 K in a few ps. VASP, in r²SCAN+rVV10 without spin, then relaxed each glass's atoms and volume at 0 K. Springs kept the hot anions from pairing. So fast a quench leaves more disorder than a real glass has, and the composition may really crystallise or unmix.", "cell": "Number 4 of 6. One cell's values scatter about the glass's.", "atoms_in_the_cell": {"Hf": 4, "Mg": 4, "O": 66, "Ti": 11, "Zr": 16}, "structure": {"method": "A learned potential's quench, last relaxed in r²SCAN+rVV10 by our DFT code.", "cubic_cell_side_angstrom": 10.375, "positions_angstrom": {"Hf": [[1.77, 4.09, 0.26], [9.25, 9.54, 7.89], [2.15, 6.68, 2.64], [2.16, 3.59, 5.18]], "Mg": [[1.52, 6.93, 8.04], [4.64, 8.74, 2.84], [10.05, 3.71, 2.83], [7.15, 8.16, 1.42]], "O": [[0.31, 3.22, 6.35], [0.46, 0.61, 7.25], [0.95, 7.93, 1.57], [2.88, 7.51, 6.55], [9.82, 0.2, 9.67], [3.4, 2.36, 3.72], [0.68, 2.67, 1.36], [9.06, 8.52, 1.11], [2.87, 5.44, 1.24], [8.47, 10.25, 6.05], [0.09, 8.06, 9.27], [0.33, 0.14, 1.81], [8.17, 9.95, 3.47], [0.86, 2.34, 4.03], [0.79, 7.53, 4.23], [0.49, 8.38, 6.67], [2.56, 4.87, 6.78], [7.54, 5.58, 5.61], [8.38, 7.71, 7.07], [2.79, 10.25, 4.18], [6.47, 7.83, 3.31], [3.58, 4.53, 9.45], [0.75, 5.4, 9.31], [2.05, 10.07, 9.76], [2.46, 5.2, 4.02], [8.61, 7.65, 4.43], [6.14, 1.82, 9.67], [5.57, 9.36, 0.92], [3.3, 7.76, 4.05], [3.22, 7.66, 9.21], [7.11, 4.33, 2.98], [0.43, 5.21, 1.59], [3.92, 2.12, 8.88], [7.86, 3.17, 0.44], [4.29, 3.99, 5.31], [3.16, 9.99, 6.67], [9.54, 2.94, 9.3], [0.43, 9.97, 4.54], [8.42, 4.3, 7.66], [5.12, 4.36, 1.25], [3.05, 2.54, 0.98], [8.35, 6.27, 2.04], [6.03, 6.67, 0.89], [6.02, 2.12, 4.52], [1.51, 2.91, 8.78], [7.65, 0.48, 0.94], [5.16, 5.54, 7.09], [5.35, 5.73, 3.87], [8.43, 2.5, 5.38], [3.65, 7.71, 1.41], [5.46, 2.04, 1.87], [8.78, 2.15, 2.65], [5.84, 0.12, 6.38], [5.75, 7.32, 8.77], [8.04, 1.45, 7.95], [6.1, 2.89, 7.19], [6.26, 4.5, 9.26], [3.05, 2.16, 6.45], [7.52, 9.41, 8.92], [9.7, 4.95, 4.28], [4.61, 9.95, 9.07], [3.23, 10.26, 1.67], [5.53, 7.83, 5.96], [10.27, 5.67, 6.76], [5.57, 10.12, 3.87], [8.26, 6.04, 9.73]], "Ti": [[4.75, 2.79, 0.26], [2.04, 8.83, 5.21], [6.41, 0.0, 9.91], [7.55, 3.05, 8.89], [9.81, 7.14, 5.83], [8.94, 4.3, 5.72], [0.12, 3.99, 8.13], [0.48, 9.39, 0.19], [7.27, 6.12, 3.74], [7.03, 1.59, 6.42], [3.69, 9.24, 0.25]], "Zr": [[9.81, 6.63, 0.44], [4.47, 8.47, 7.62], [4.36, 6.24, 10.34], [2.4, 1.05, 8.17], [4.25, 0.87, 5.13], [9.33, 1.69, 0.69], [7.12, 4.99, 0.92], [9.87, 8.86, 3.07], [4.19, 3.78, 7.58], [7.05, 1.16, 2.82], [4.04, 6.11, 5.43], [5.14, 3.7, 3.42], [6.97, 9.01, 5.03], [2.07, 1.36, 2.43], [7.05, 6.12, 7.83], [10.1, 1.25, 5.5]]}}, "density": {"method": "The volume that VASP's r²SCAN+rVV10 gave after the learned potential's quench.", "known_error": "It was 4% from the measured density (root mean square) in 45 oxide glasses and dense films.", "g_per_cm3": 5.73}, "thermal_conductivity": {"method": "Calculated by the harmonic theory of Allen and Feldman, in r²SCAN+rVV10 without spin, by our plane-wave PAW DFT code. That relaxed the cell's atoms again at its volume, to 0.003 eV/Å, and found its force constants by perturbation theory, at 500 eV and Γ. They were interpolated to 4×4×4 wavevectors, with the long-ranged forces of the Born charges. A mode's diffusivity sums its couplings to the others by the heat flux, and we gave that sum's delta function a Gaussian's standard deviation of 1.2 meV, which is four spacings of the lower half of the modes. The modes have Bose–Einstein statistics, and the structure is frozen at every temperature. Anharmonicity, the long free paths of sound waves, any electrons' heat and a film's interfaces are left out.", "known_error": "It usually reads low, and it failed its check on films. For about 55 bulk oxide glasses at room temperature, it gave a median 0.8 of the measured value, and 0.65 to 1.1 for eight in ten. About a quarter of those were measured as diffusivities, which we multiplied by our own heat capacities. For 19 oxide and nitride films the median was 0.8 too, but that range was 0.5 to 1.6, and it predicted the changes between one laboratory's films no better than assuming none. In–Zn and In–Ga–Zn oxides read 0.45 to 0.75, and no oxide of Hf or Zr could be checked. Other temperatures are nearly unchecked, and the cold values can be much lower still, as Si₃N₄'s was at 100 K.", "cautions": ["Some of these results are doubtful; see the notes after them."], "at_300_k_w_per_m_k": 1.18, "along_x_y_and_z_at_300_k_w_per_m_k": [1.13, 1.22, 1.2], "by_temperature_w_per_m_k": {"100 K": 0.515, "150 K": 0.768, "200 K": 0.956, "250 K": 1.09, "300 K": 1.18, "400 K": 1.3, "500 K": 1.36, "600 K": 1.4}, "notes_on_the_results": {"cautions": ["In this cell, the Bragg reflections are near or over our limit for a glass, so there may be some crystalline order."]}}, "dielectric_response": {"method": "Perturbation theory in r²SCAN+rVV10 by our DFT code, on a shifted 2×2×2 mesh, with the ions' part from the harmonic modes at Γ. One soft mode can dominate that part in a cell.", "known_error": "These weren't themselves checked against measurements. In 356 oxide cells both constants were a median 2% above those of a method in VASP, whose static constant erred by about 25% against measured oxides. That one was 1.6 to 1.8 times too high for five of nine films with much La or Zr, and only 0.4 to 0.6 of the four highest measured constants, those of Nb₂O₅, SrTa₂O₆, LaLuO₃ and a bismuth borate.", "electronic_dielectric_constant": 5.15, "static_dielectric_constant": 27.7, "mean_born_charges_e": {"Hf": 5.27, "Mg": 2.36, "O": -2.55, "Ti": 4.85, "Zr": 5.29}}, "notes_on_the_results": {"remarks": ["1 of the 6 melts showed Bragg peaks at first, and ended amorphous only when cooled again, faster."]}, "run_times": ["r²SCAN+rVV10 relaxation, perturbation theory with a field and Allen–Feldman sums in our DFT code (101 atoms): 622 s on 16 vCPUs (AMD EPYC)."]}